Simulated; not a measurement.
{"property": "formation energy and charge levels of a defect in a 2D semiconductor or insulator", "host": "monolayer MoSe₂ (2H)", "formula": "MoSe2", "defect": "Mo on a site of Se", "symbol": "Mo_Se", "series": ["Atoms on a site of Se, in monolayer MoSe₂, with what is put in changing", "Monolayers with Mo on the site of an anion, with the host changing"], "method": "Plane-wave PAW DFT in our DFT code, on a free-standing monolayer that repeats only in its plane, with no symmetry and no vibrations. r²SCAN+rVV10 made 100 rough relaxations in a cell of 48 sites at one k-point, from different sites, remade bonds, random moves and net spins, and from the lowest neutral shapes among 120 relaxations in the learned potential PET-MAD and in another. r²SCAN+rVV10 relaxed the lowest few at each charge in the main cell of 108 sites at Γ, and HSE06, which has no dispersion here, relaxed the lowest few of those, and each charge's shape at the next. r²SCAN+rVV10 also tried HSE06's lowest. rev-vdW-DF2 relaxed only r²SCAN+rVV10's lowest, or failing that HSE06's. Each of these three functionals has its own lattice, which is held. Forces were brought under 0.025 eV/Å. The charges from −2 to +2 were tried. The screened hybrid is a single point on HSE06's structure. It is r²SCAN with a share of exact exchange that follows the sheet's calculated screening, from 6% at short range to 100% at long range. Spin–orbit coupling is only in the values that name it, which are single points with any moment along the normal. Each listed charge's lowest state in the main cell was tested by our DFT code's search for lower electronic states. A charged cell is corrected to a lone defect by our own form of the dielectric-slab correction (after Komsa and others, Phys. Rev. X 4, 031044), with r²SCAN+rVV10's static polarisabilities and the far atoms' potentials.", "lab_check_and_known_error": "This kind missed its lab check for levels, sites and ionisation energies, and passed it for the type of doping. The levels were measured by tunnelling in Mo and W dichalcogenides on substrates, while these sheets are free, and are themselves uncertain by 0.1 to 0.35 eV. With spin–orbit shifts added, HSE06's one-electron levels missed 21 measured depths by 0.30 eV on average (14% of the gap, against a mark of 10%), mostly by being shallower, and ordered 87% of clearly different pairs rightly. Its charge transition levels missed 12 by 0.29 eV (15%), the screened hybrid's by 0.27 (14%), and both ordered only 55% rightly. HSE06 had the measured type of doping in 24 of 26 cases, and the site, shape or spin in 10 of 14, some of them measured on thicker crystals, and two hosts' ionisation energies missed by 3% on average. Before doubtful measurements were set aside those were 25 of 29, 10 of 15 and, for three hosts, 6%. No formation energy was checked against a measurement. In r²SCAN+rVV10, and mostly in Mo and W dichalcogenides, a cell about twice as large moved formation energies and levels by 0.02 eV on average (under 1% of the mean energy or gap), though a shallow carrier's can move by 0.2. In that functional VASP repeated 49 formation energies to 0.02 eV on average (0.7% of their mean size), and 99 levels to under 0.01 eV (0.3% of the gap). In 59 cases from across this kind, a search with three times the starts found an HSE06 state that was over 0.1 eV lower (4% of a typical gap) at 10 of 195 charges, by up to 0.85 eV, though at none in a Mo or W dichalcogenide.", "definitions": "A defect counts as named while its guests stay near their sites and no other atom leaves its own by most of a bond. Other defects of the same atoms, such as swaps, weren't searched in full. Charge transition levels are thermodynamic, between the lowest shapes and spins found at each charge, and include the weakly screened energy of charging a sheet in vacuum. Of the band gaps, only the screened hybrid's and G₀W₀'s have that energy too, so a level just beyond another method's edge (a negative depth) can be inside a free sheet's gap. The screened hybrid's depths can be a few tenths of an eV too large, as its gap is mostly wider than G₀W₀'s and lacks spin–orbit coupling. A substrate or a dielectric would narrow the gap, and make donors and acceptors shallower. A carrier spreads over the cell if its mean weight on the outer half of the atoms is over 60% of that on all. A charge that is only such a carrier isn't counted, and a method that doesn't hold a charge has no value for its levels. A defect that is positive at mid-gap acts as a donor, and one that is negative as an acceptor, while a neutral one may still be a deep trap. There two charges are given where a level lies within 0.1 eV, and a neutral defect's spread carrier counts as given up. The screening length is 2π times the in-plane polarisability. One-electron levels are Kohn–Sham eigenvalues above that method's valence band, aligned by the far atoms with no charge correction. They're among the ten bands on either side of the last filled one, less those that spread over the cell. Without spin or spin–orbit coupling each holds two electrons. HSE06's solid reservoirs have r²SCAN+rVV10's cells, which are scaled to its own minimum unless they hold layers, chains or molecules. In a limit that is rich in one of the host's elements, the monolayer sets the other's, and no further compound is considered. A method in which the monolayer is unstable against its elements has no such limits. Heights count from the bent sheet, and nearest atoms are in Å from the defect's middle, with z along the normal. Moments are Hirshfeld's. A small v is a vacancy.", "notes": ["Mo_Se(-1) has opposed moments in HSE06, which favours them, so it may be a broken-symmetry stand-in for the true spin state. Its largest moment is 3.2 μB there, and 2.8 in r²SCAN+rVV10.", "In HSE06 the level to the charge +2 lies well inside the valence band, and isn't listed.", "At the charge -2, HSE06 didn't hold a further electron at the defect."], "host_values": {"lattice_constants_Å": {"HSE06": [3.281], "r²SCAN+rVV10": [3.304], "rev-vdW-DF2": [3.304]}, "bonds_in_HSE06_Å": {"Mo–Se": [2.51]}, "band_gap_eV": {"HSE06": 1.98, "screened hybrid": 2.44, "r²SCAN+rVV10": 1.57, "rev-vdW-DF2": 1.49, "r²SCAN+rVV10 with spin–orbit coupling": 1.46, "G₀W₀ from r²SCAN, on HSE06's structure": 2.18}, "valence_band_from_the_vacuum_eV": {"HSE06": -5.72, "screened hybrid": -5.99, "r²SCAN+rVV10": -5.58, "rev-vdW-DF2": -5.53, "r²SCAN+rVV10 with spin–orbit coupling": -5.48}, "static_screening_length_in_r²SCAN+rVV10_Å": 49.5, "carriers_trapped_by_the_perfect_sheet": {"about": "In the same cells and methods, the sheet with no defect was searched for a pair of holes or of electrons that traps itself, from joined atoms and broken bonds, and in HSE06 for a single carrier, from a few distortions. A positive depth means that they are lower trapped than in the band, and a negative one that the state is metastable. No barrier to trapping was calculated, and none of this was checked against a measurement.", "states": [{"carriers": "an electron", "structure_in_HSE06": "No bond is made or broken. The largest moment is 0.53 μB, on Mo.", "transition": "(0/-1)", "below_the_conduction_band_eV": {"HSE06": -0.29, "screened hybrid": -0.07}}]}, "formation_energy_eV_per_formula_unit": {"HSE06": -2.31, "r²SCAN+rVV10": -2.05, "rev-vdW-DF2": -1.85}}, "formation_energy_when_neutral_eV": {"from bcc Mo and solid Se (P3_121)": {"HSE06": 4.89, "r²SCAN+rVV10": 5.1, "rev-vdW-DF2": 5.1}, "Mo-rich": {"HSE06": 3.74, "r²SCAN+rVV10": 4.08, "rev-vdW-DF2": 4.18}, "Se-rich": {"HSE06": 7.2, "r²SCAN+rVV10": 7.14, "rev-vdW-DF2": 6.95}}, "charge_with_the_Fermi_level_at_mid_gap": {"HSE06": "0", "screened hybrid": "0", "r²SCAN+rVV10": "0", "rev-vdW-DF2": "0"}, "charges_stable_within_the_gap": {"HSE06": [1, 0, -1], "screened hybrid": [1, 0, -1]}, "charge_transition_levels": [{"transition": "(+1/0)", "from_the_vacuum_eV": {"HSE06": -5.32, "screened hybrid": -5.27, "r²SCAN+rVV10": -5.27, "rev-vdW-DF2": -5.2, "r²SCAN+rVV10 with spin–orbit coupling": -5.26}, "above_the_valence_band_eV": {"HSE06": 0.4, "screened hybrid": 0.72, "r²SCAN+rVV10": 0.31, "rev-vdW-DF2": 0.34, "r²SCAN+rVV10 with spin–orbit coupling": 0.22}, "below_the_conduction_band_eV": {"HSE06": 1.57, "screened hybrid": 1.72, "r²SCAN+rVV10": 1.26, "rev-vdW-DF2": 1.16, "r²SCAN+rVV10 with spin–orbit coupling": 1.24}}, {"transition": "(0/-1)", "from_the_vacuum_eV": {"HSE06": -4.37, "screened hybrid": -4.35, "r²SCAN+rVV10": -4.36, "rev-vdW-DF2": -4.21, "r²SCAN+rVV10 with spin–orbit coupling": -4.35}, "above_the_valence_band_eV": {"HSE06": 1.35, "screened hybrid": 1.63, "r²SCAN+rVV10": 1.22, "rev-vdW-DF2": 1.32, "r²SCAN+rVV10 with spin–orbit coupling": 1.13}, "below_the_conduction_band_eV": {"HSE06": 0.63, "screened hybrid": 0.8, "r²SCAN+rVV10": 0.35, "rev-vdW-DF2": 0.17, "r²SCAN+rVV10 with spin–orbit coupling": 0.33}}], "agreement_of_the_methods": "HSE06, r²SCAN+rVV10 and rev-vdW-DF2 agree on the sign of the formation energy from the elements, and span 0.21 eV, or 4% of the largest. HSE06, screened hybrid, r²SCAN+rVV10 and rev-vdW-DF2 agree on its charge at mid-gap. From the vacuum, the 4 functionals' (+1/0) levels span 0.12 eV, or 6% of HSE06's gap. From the vacuum, the 4 functionals' (0/-1) levels span 0.16 eV, or 8% of HSE06's gap.", "states": [{"charge": 1, "method": "HSE06", "net_spin_μB": 1, "structure": "One Mo lies 0.13 Å outwards and 0.52 Å sideways from a site of Se, with 3 Mo at 2.52 (×2) and 2.87 Å and 4 Se at 2.71 (×2) and 3.18 (×2) Å.", "largest_moments_μB": ["Mo 1.05", "Mo 0.11", "Mo -0.11", "Mo -0.11", "Mo -0.06"], "Bader_charges_e": ["Mo +0.56"], "one_electron_levels_in_the_gap_eV": {"HSE06": ["1.29: up, empty, 76% on Mo, 24% on Se", "1.48: up, empty, 79% on Mo, 21% on Se", "1.80: up, empty, 77% on Mo, 23% on Se", "1.97: up, empty, 75% on Mo, 25% on Se", "1.53: down, empty, 75% on Mo, 25% on Se", "1.80: down, empty, 71% on Mo, 29% on Se", "1.85: down, empty, 82% on Mo, 18% on Se"], "r²SCAN+rVV10 with spin–orbit coupling": ["0.74: empty", "0.87: empty", "0.92: empty", "1.25: empty", "1.33 (×2): empty"]}, "charge_correction_eV": 0.76, "nearest_atoms": ["Mo 0.00 0.00 1.66", "Mo -1.96 1.13 -0.10", "Mo 1.17 1.16 -0.25", "Mo -0.42 -1.59 -0.25", "Se 2.70 0.22 1.59", "Se 1.16 -2.45 1.59", "Se 1.10 2.98 1.53", "Se -2.03 -2.45 1.53", "Se -3.62 0.26 1.59", "Se -2.03 3.01 1.59", "Se -0.45 0.26 -1.93", "Mo 2.83 -1.64 -0.11"]}, {"charge": 0, "method": "HSE06", "net_spin_μB": 2, "structure": "One Mo lies 0.19 Å outwards and 0.15 Å sideways from a site of Se, with 3 Mo at 2.57, 2.68 and 2.71 Å and 5 Se at 3.04 (×2), 3.18, 3.23 and 3.27 Å.", "largest_moments_μB": ["Mo 2.16", "Mo -0.29", "Mo -0.24", "Mo -0.23", "Mo 0.13", "Mo 0.12", "Mo 0.12"], "Bader_charges_e": ["Mo +0.51"], "one_electron_levels_in_the_gap_eV": {"HSE06": ["0.10: up, filled, 78% on Mo, 22% on Se", "0.13: up, filled, 77% on Mo, 23% on Se", "1.56: up, empty, 81% on Mo, 19% on Se"], "r²SCAN+rVV10 with spin–orbit coupling": ["0.28: filled", "0.37: filled", "0.94: empty"]}, "nearest_atoms": ["Mo 0.00 0.00 1.74", "Mo -0.02 -1.69 -0.20", "Mo -1.62 1.04 -0.16", "Mo 1.57 1.04 -0.17", "Se 1.59 -2.57 1.55", "Se -1.63 -2.56 1.56", "Se 1.54 2.87 1.57", "Se -1.61 2.88 1.57", "Se 3.17 0.13 1.56", "Se -3.22 0.14 1.56", "Se -0.03 0.15 -1.88"]}, {"charge": -1, "method": "HSE06", "net_spin_μB": 3, "structure": "One Mo lies 0.26 Å outwards from a site of Se, with 3 Mo at 2.74 Å and 6 Se at 3.19 Å.", "largest_moments_μB": ["Mo 3.18", "Mo -0.34", "Mo -0.34", "Mo -0.34", "Mo 0.17", "Mo 0.17", "Mo 0.17"], "Bader_charges_e": ["Mo +0.46"], "one_electron_levels_in_the_gap_eV": {"HSE06": ["0.15 (×2): up, filled, 76% on Mo, 24% on Se", "0.37 (×2): up, filled, 82% on Mo, 18% on Se", "0.57: up, filled, 82% on Mo, 18% on Se", "0.23 (×2): down, filled, 74% on Mo, 26% on Se"], "r²SCAN+rVV10 with spin–orbit coupling": ["0.13 (×2): filled", "0.21: filled", "0.56: filled", "0.65: filled", "0.73: filled"]}, "charge_correction_eV": 0.68, "nearest_atoms": ["Mo 0.00 0.00 1.83", "Mo 1.64 0.94 -0.16", "Mo 0.01 -1.89 -0.16", "Mo -1.63 0.94 -0.16", "Se 1.59 2.76 1.57", "Se -1.59 -2.75 1.57", "Se -1.58 2.76 1.57", "Se 1.60 -2.75 1.57", "Se 3.19 -0.01 1.57", "Se -3.18 -0.01 1.57", "Se 0.01 0.00 -1.80"], "next_states_found": [{"higher_by_eV": {"HSE06": 0.41}, "net_spin_μB": 1, "structure": "One Mo lies 0.36 Å inwards and 0.71 Å sideways from a site of Se, with 4 Mo at 2.40 (×2), 2.81 and 3.30 Å and 3 Se at 2.67 (×2) and 2.94 Å."}, {"higher_by_eV": {"HSE06": 0.76}, "net_spin_μB": 1, "structure": "One Mo lies 0.17 Å outwards from a site of Se, with 3 Mo at 2.64, 2.66 and 2.68 Å and 6 Se at 3.15, 3.18 (×4) and 3.20 Å."}]}], "lowest_neutral_shapes_of_the_search": [{"method": "r²SCAN+rVV10, roughly, in the small cell", "above_the_lowest_eV": 0.0, "net_spin_μB": 2, "structure": "One Mo lies 0.15 Å outwards and 0.19 Å sideways from a site of Se, with 3 Mo at 2.53 and 2.70 (×2) Å and 4 Se at 3.02 (×2), 3.22 and 3.24 Å."}, {"method": "r²SCAN+rVV10, roughly, in the small cell", "above_the_lowest_eV": 0.28, "net_spin_μB": 0, "structure": "One Mo lies 0.55 Å inwards and 0.75 Å sideways from a site of Se, with 4 Mo at 2.39 (×2), 2.81 and 3.25 Å and 3 Se at 2.62 and 2.70 (×2) Å."}, {"method": "r²SCAN+rVV10, roughly, in the small cell", "above_the_lowest_eV": 0.38, "net_spin_μB": 0, "structure": "One Mo lies 0.19 Å inwards and 0.73 Å sideways from a site of Se, with 4 Mo at 2.42 (×2), 2.86 and 3.39 Å and 3 Se at 2.64 (×2) and 3.25 Å."}], "run_times": ["r²SCAN+rVV10 single point in our DFT code (48 atoms): 16 s on 4 vCPUs (AMD EPYC).", "r²SCAN+rVV10 rough relaxations of the search, up to eight in turn, in our DFT code, 22 runs (48 atoms): 80 to 3,585 s each on 4 vCPUs (AMD EPYC, Intel Xeon).", "relaxations with a learned potential, and not DFT (48 atoms): 6 s on one shared H100.", "relaxations with the learned potential PET-MAD, and not DFT (48 atoms): 98 s on 16 vCPUs (AMD EPYC).", "r²SCAN+rVV10 single point in our DFT code, 6 runs (108 atoms): 37 to 83 s each on 16 vCPUs (AMD EPYC).", "r²SCAN+rVV10 relaxation in our DFT code, 16 runs (108 atoms): 59 to 282 s each on 16 vCPUs (AMD EPYC).", "HSE06 single point in our DFT code (108 atoms): 18 s on one H200.", "HSE06 relaxation in our DFT code, 5 runs (108 atoms): 13 to 25 s each on one H200.", "HSE06 relaxation in our DFT code, 9 runs (108 atoms): 367 to 1,105 s each on 16 vCPUs (AMD EPYC).", "HSE06 search for a lower electronic state in our DFT code (108 atoms): 60 s on one H200.", "HSE06 search for a lower electronic state in our DFT code (108 atoms): 63 s on one H100.", "r²SCAN+rVV10 search for a lower electronic state in our DFT code, 6 runs (108 atoms): 198 to 544 s each on 16 vCPUs (AMD EPYC).", "screened hybrid single point in our DFT code (108 atoms): 23 s on one H200.", "screened hybrid single point with a search for a lower electronic state in our DFT code, 3 runs (108 atoms): 47 to 110 s each on one H200.", "rev-vdW-DF2 single point in our DFT code (108 atoms): 30 s on 16 vCPUs (AMD EPYC).", "rev-vdW-DF2 relaxation with a search for a lower electronic state in our DFT code, 4 runs (108 atoms): 137 to 210 s each on 16 vCPUs (AMD EPYC).", "r²SCAN+rVV10 spin–orbit single point in our DFT code (108 atoms): 14 s on one H200.", "r²SCAN+rVV10 spin–orbit single point with a search for a lower electronic state in our DFT code (108 atoms): 20 s on one H200.", "HSE06 search for a lower electronic state in our DFT code, 3 runs (108 atoms): 1,323 to 1,516 s each on 16 vCPUs (AMD EPYC).", "screened hybrid single point with a search for a lower electronic state in our DFT code, in which at least one calculation stopped for want of memory, 3 runs (108 atoms): 2,211 to 2,856 s each on 16 vCPUs (AMD EPYC).", "r²SCAN+rVV10 spin–orbit single point with a search for a lower electronic state in our DFT code, 3 runs (108 atoms): 589 to 737 s each on 32 vCPUs (AMD EPYC).", "screened hybrid single point with a search for a lower electronic state in our DFT code (108 atoms): 142 s on one H100."]}